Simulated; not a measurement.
{"material": "amorphous SiO₂/largely crystalline HfO₂ with an oxide layer of 75% Tl and 25% Sc", "family": "dipole layers between amorphous silica and largely crystalline hafnia", "design": {"dopant": "Sc", "codopant": "Tl", "share": 75}, "added_cations_1e14_per_cm2": {"Sc": 1.81, "Tl": 5.44}, "method": "Learned potentials made this structure. NEP89 quenched the two films, and PET-MAD relaxed them, and then, with every mass set to 25 u, melted the middle of the stack at 5000 K, held it at 3200 K for 4.5 ps, cooled it to 1400 K in 9 ps and then to 100 K, and relaxed it. r²SCAN at 500 eV (PAW, Γ point, dipole correction) then relaxed it for up to 12 steps, towards 0.12 eV/Å. Atoms tagged 0 stayed where the potentials put them, and those tagged 2 moved as one body. The undoped stacks' and crystalline oxides' values were calculated beforehand in the DFT code, with the same PAW files. A threshold shift is the vacuum step of a blank, which is the same stack with a layer of HfO₂, less this stack's.", "check_against_measurements": "This method missed its check: for six elements, differences between mean shifts were 0.32 V off, where 0.25 was allowed and predicting no change gives 0.44. That supports a large change's direction, and not its size. The other quantities are unchecked. Measured with Sc alone, in other stacks: −0.05 V for a whole film of its oxide, with fixed charge taken out (Adachi et al., ECS Transactions 11(4), 157, 2007). No measured shift was compared for Tl.", "limits": "There is no silicon channel, gate metal or fixed charge, and the layer was put at the interface by hand. The potentials have no explicit long-range electrostatics. PET-MAD's energies favour large dipoles more than r²SCAN's do, so it probably exaggerates differences between layers. The slab's free faces can set its gap. The melt's height is fixed by an assumed volume for each oxide, which the added thickness mostly repeats.", "note": "This is one small glass. Its step scatters from glass to glass by 0.6 to 1.2 V, depending on the layer, so only the mean of many is a prediction. A state's shares are as the DFT code divides it among the atoms, and another division would give other shares.", "zero_of_the_shifts": "The blank only adds HfO₂ to HfO₂, which should shift nothing, yet its vacuum step lies 0.26 ± 0.05 V from that of the stack with no layer, for an unknown cause. So the zero of these shifts is unsure by about that much, and those from the blank were mostly more negative than the measured ones.", "threshold_shift_of_all_cells_V": {"mean": -1.043, "standard_error": 0.072, "cells": 125, "mean_from_the_stack_with_no_layer": -0.776}, "r2SCAN": {"vacuum_step_hafnia_less_silica_eV": 0.538, "slab_gap_eV": 3.188, "highest_filled_state_shares": {"Si": 0.0, "O": 0.95, "Hf": 0.05, "Tl": 0.0, "Sc": 0.0}, "lowest_empty_state_shares": {"Si": 0.03, "O": 0.36, "Hf": 0.04, "Tl": 0.55, "Sc": 0.03}, "threshold_shift_V": -2.455, "largest_force_left_eV_per_angstrom": 0.104, "dopants": {"Sc": {"effective_coordination_number": 4.88, "oxygen_bond_angstrom": 2.069, "share_of_its_oxygens_on_Si": 0.1, "share_of_its_oxygens_on_Hf": 0.9}, "Tl": {"effective_coordination_number": 3.26, "oxygen_bond_angstrom": 2.634, "share_of_its_oxygens_on_Si": 0.55, "share_of_its_oxygens_on_Hf": 0.55}}, "Si_O_Si_bridges": 44, "oxygens_on_one_Si": 8, "O_O_bonds": 0}, "structure_from_the_learned_potentials": {"cell_angstrom": [10.5, 10.5, 29.0], "elements": "Si Si O O Si O Si O O O O O Si O O O Si O O O O Si O O Si O O O O O Si O O O O O O Si O O Si O O O Si O O O O O O Si O Si O O O Si O Si Si O Si Si Si Si Si O Si O Si O O O O Hf O Hf O O Hf O O Hf Hf Hf O Hf Hf O Hf O O O O O O O O Hf Hf O O O Hf Hf O Hf O O O O O Hf O O Hf Hf O O O Hf O O O O O Hf O O O Hf Hf O O O O Hf Hf Hf O O O O O Tl Sc O O Sc O Tl Tl O Tl Tl O Tl", "tags": "11101100101010010100111100111001100011101110011100100000011110100000011022212222111112112111122221212221221222112112221111211121112221221121212111111111111111", "positions_angstrom": [[10.081, 7.304, 11.586], [10.28, 4.445, 11.45], [9.518, 7.464, 10.069], [8.092, 8.083, 7.766], [0.206, 2.853, 9.097], [8.878, 7.468, 12.647], [3.524, 4.917, 7.792], [3.116, 3.634, 6.847], [3.547, 8.533, 10.401], [4.098, 6.416, 5.3], [4.538, 2.849, 11.425], [0.769, 2.7, 5.871], [0.476, 9.968, 11.277], [2.774, 8.664, 6.27], [2.64, 6.227, 7.433], [10.123, 1.888, 10.27], [5.498, 5.743, 5.932], [0.456, 4.199, 9.952], [1.29, 6.825, 5.344], [4.812, 10.078, 5.864], [0.729, 0.323, 12.612], [4.855, 3.557, 9.983], [0.37, 5.932, 11.798], [3.291, 0.661, 10.854], [6.309, 0.128, 6.058], [5.06, 5.32, 7.439], [6.571, 6.632, 13.697], [2.852, 5.794, 15.412], [3.646, 4.456, 9.36], [6.863, 2.955, 7.501], [2.055, 2.389, 6.827], [5.136, 2.222, 9.094], [4.594, 7.142, 16.525], [10.346, 6.828, 7.685], [1.585, 2.335, 8.385], [8.13, 5.674, 8.779], [9.423, 10.053, 10.725], [6.601, 0.045, 12.137], [5.837, 0.27, 10.683], [6.619, 6.899, 5.876], [8.801, 1.046, 10.684], [1.347, 10.012, 9.897], [6.97, 6.705, 11.021], [3.594, 10.123, 8.299], [2.75, 7.057, 6.039], [8.642, 4.628, 11.174], [6.205, 4.409, 10.134], [6.803, 8.996, 12.444], [6.418, 1.572, 5.299], [9.166, 7.465, 5.444], [7.928, 1.016, 12.098], [3.431, 10.082, 6.693], [10.021, 4.987, 5.934], [7.791, 7.989, 6.159], [2.642, 0.963, 6.329], [6.151, 4.342, 5.325], [6.517, 0.387, 7.643], [4.15, 5.555, 16.344], [0.674, 8.447, 11.893], [2.968, 9.898, 9.833], [4.665, 1.203, 11.441], [9.66, 3.036, 7.854], [7.51, 5.338, 10.272], [9.029, 7.041, 8.606], [10.364, 6.546, 6.074], [6.956, 3.012, 5.868], [6.589, 1.735, 8.529], [8.534, 3.008, 5.472], [9.867, 3.431, 6.279], [0.04, 3.443, 12.625], [7.245, 7.404, 12.515], [7.341, 9.453, 5.606], [5.959, 7.417, 23.695], [8.351, 9.166, 21.688], [3.151, 0.416, 23.642], [5.501, 3.831, 18.284], [5.63, 2.167, 21.884], [9.768, 0.413, 22.173], [5.958, 0.417, 23.695], [3.102, 9.168, 21.686], [2.765, 5.64, 19.599], [9.316, 5.628, 18.057], [9.419, 2.27, 17.935], [2.827, 2.152, 19.517], [0.242, 3.989, 18.493], [7.102, 9.166, 23.272], [1.714, 7.406, 19.961], [8.105, 2.179, 19.546], [4.517, 7.417, 22.168], [3.81, 5.134, 17.908], [2.851, 9.076, 19.501], [0.197, 0.441, 15.976], [5.239, 4.394, 16.081], [5.63, 5.666, 21.883], [3.101, 2.168, 21.686], [0.709, 0.413, 23.698], [3.101, 5.67, 21.686], [7.022, 7.554, 19.788], [8.399, 3.917, 23.647], [7.987, 5.728, 19.562], [1.854, 5.664, 23.273], [5.958, 3.918, 23.697], [0.379, 9.165, 21.885], [6.828, 9.307, 17.943], [7.104, 5.666, 23.273], [1.854, 2.164, 23.273], [9.49, 3.88, 20.058], [7.103, 2.165, 23.274], [0.709, 3.914, 23.701], [3.15, 3.916, 23.641], [6.425, 5.754, 18.15], [4.268, 7.338, 19.853], [8.351, 2.168, 21.689], [5.601, 7.669, 18.296], [1.868, 8.507, 17.702], [3.151, 7.417, 23.644], [9.766, 7.414, 22.173], [4.518, 3.917, 22.169], [4.212, 0.449, 20.084], [1.691, 3.916, 19.942], [4.267, 3.89, 20.009], [2.388, 7.763, 15.926], [0.379, 5.664, 21.886], [9.524, 0.527, 19.931], [1.328, 5.658, 18.086], [9.464, 7.42, 20.069], [0.378, 2.165, 21.888], [5.533, 0.47, 18.509], [4.229, 2.089, 18.086], [6.714, 2.119, 17.943], [0.71, 7.414, 23.698], [1.855, 9.163, 23.272], [9.767, 3.914, 22.174], [2.694, 9.237, 14.695], [8.4, 7.417, 23.648], [8.4, 0.415, 23.646], [6.983, 0.444, 19.903], [8.244, 9.225, 19.54], [4.518, 0.418, 22.17], [0.183, 0.581, 18.032], [5.629, 9.167, 21.882], [1.406, 2.358, 17.992], [8.351, 5.668, 21.688], [6.983, 3.9, 19.742], [1.74, 0.28, 19.358], [8.994, 2.14, 15.361], [0.827, 9.77, 14.464], [9.701, 9.196, 18.111], [4.317, 9.342, 18.113], [0.247, 7.36, 18.513], [7.777, 1.572, 9.568], [5.459, 8.033, 9.055], [3.244, 7.239, 12.463], [0.508, 7.936, 15.276], [8.531, 7.251, 15.769], [1.95, 2.524, 13.502], [5.337, 0.799, 12.914], [6.315, 4.181, 13.897]]}, "structure_after_r2SCAN": {"cell_angstrom": [10.5, 10.5, 29.0], "elements": "Si Si O O Si O Si O O O O O Si O O O Si O O O O Si O O Si O O O O O Si O O O O O O Si O O Si O O O Si O O O O O O Si O Si O O O Si O Si Si O Si Si Si Si Si O Si O Si O O O O Hf O Hf O O Hf O O Hf Hf Hf O Hf Hf O Hf O O O O O O O O Hf Hf O O O Hf Hf O Hf O O O O O Hf O O Hf Hf O O O Hf O O O O O Hf O O O Hf Hf O O O O Hf Hf Hf O O O O O Tl Sc O O Sc O Tl Tl O Tl Tl O Tl", "tags": "11101100101010010100111100111001100011101110011100100000011110100000011022212222111112112111122221212221221222112112221111211121112221221121212111111111111111", "positions_angstrom": [[9.985, 7.227, 11.625], [10.168, 4.392, 11.495], [9.533, 7.421, 10.073], [8.092, 8.083, 7.766], [0.2, 2.839, 9.104], [8.705, 7.344, 12.607], [3.524, 4.917, 7.792], [3.116, 3.634, 6.847], [3.674, 8.552, 10.402], [4.098, 6.416, 5.3], [4.505, 2.834, 11.393], [0.769, 2.7, 5.871], [0.426, 9.884, 11.179], [2.774, 8.664, 6.27], [2.64, 6.227, 7.433], [10.14, 1.81, 10.217], [5.498, 5.743, 5.932], [0.387, 4.163, 10.006], [1.29, 6.825, 5.344], [4.812, 10.078, 5.864], [0.715, 0.318, 12.435], [4.818, 3.539, 9.957], [0.271, 5.864, 11.883], [3.233, 0.661, 10.815], [6.309, 0.128, 6.058], [5.06, 5.32, 7.439], [6.228, 6.539, 13.376], [3.146, 5.755, 14.876], [3.61, 4.452, 9.351], [6.863, 2.955, 7.501], [2.055, 2.389, 6.827], [5.114, 2.23, 9.041], [4.748, 7.262, 16.058], [10.346, 6.828, 7.685], [1.585, 2.335, 8.385], [8.13, 5.674, 8.779], [9.383, 9.999, 10.591], [6.554, 0.037, 12.074], [5.793, 0.309, 10.628], [6.619, 6.899, 5.876], [8.804, 1.007, 10.648], [1.358, 9.821, 9.848], [6.905, 6.775, 10.831], [3.594, 10.123, 8.299], [2.75, 7.057, 6.039], [8.55, 4.653, 11.16], [6.155, 4.41, 10.095], [6.744, 8.988, 12.366], [6.418, 1.572, 5.299], [9.166, 7.465, 5.444], [7.922, 0.945, 12.051], [3.431, 10.082, 6.693], [10.021, 4.987, 5.934], [7.791, 7.989, 6.159], [2.642, 0.963, 6.329], [6.151, 4.342, 5.325], [6.517, 0.387, 7.643], [4.442, 5.651, 15.841], [0.506, 8.425, 11.965], [2.985, 9.853, 9.836], [4.603, 1.191, 11.422], [9.66, 3.036, 7.854], [7.449, 5.349, 10.221], [9.029, 7.041, 8.606], [10.364, 6.546, 6.074], [6.956, 3.012, 5.868], [6.589, 1.735, 8.529], [8.534, 3.008, 5.472], [9.867, 3.431, 6.279], [-0.19, 3.347, 12.65], [7.081, 7.382, 12.374], [7.341, 9.453, 5.606], [6.205, 7.65, 23.15], [8.597, 9.399, 21.143], [3.397, 0.649, 23.097], [5.777, 4.025, 17.797], [5.876, 2.4, 21.339], [10.014, 0.646, 21.628], [6.204, 0.65, 23.15], [3.348, 9.401, 21.14], [3.022, 5.9, 19.059], [9.568, 5.869, 17.511], [9.695, 2.501, 17.379], [3.097, 2.404, 18.978], [0.511, 4.242, 17.908], [7.349, 9.399, 22.727], [1.946, 7.629, 19.428], [8.387, 2.407, 19.016], [4.763, 7.65, 21.623], [4.053, 5.239, 17.387], [3.111, 9.308, 18.973], [0.497, 0.544, 15.503], [5.573, 4.519, 15.63], [5.876, 5.899, 21.338], [3.347, 2.401, 21.141], [0.955, 0.646, 23.153], [3.347, 5.903, 21.141], [7.251, 7.794, 19.242], [8.645, 4.151, 23.102], [8.236, 5.958, 19.043], [2.101, 5.897, 22.728], [6.204, 4.151, 23.152], [0.626, 9.398, 21.34], [7.093, 9.536, 17.38], [7.35, 5.899, 22.728], [2.1, 2.397, 22.728], [9.761, 4.12, 19.481], [7.35, 2.399, 22.728], [0.955, 4.148, 23.156], [3.396, 4.149, 23.096], [6.68, 5.969, 17.641], [4.508, 7.549, 19.289], [8.597, 2.401, 21.144], [5.851, 7.897, 17.753], [2.133, 8.766, 17.207], [3.397, 7.65, 23.099], [10.013, 7.647, 21.628], [4.764, 4.151, 21.624], [4.468, 0.684, 19.538], [1.932, 4.198, 19.343], [4.516, 4.1, 19.489], [2.461, 7.608, 15.604], [0.625, 5.898, 21.341], [9.787, 0.768, 19.39], [1.623, 5.971, 17.422], [9.688, 7.643, 19.518], [0.624, 2.398, 21.343], [5.791, 0.686, 17.981], [4.503, 2.304, 17.554], [7.008, 2.328, 17.392], [0.957, 7.647, 23.153], [2.102, 9.396, 22.727], [10.013, 4.147, 21.629], [2.732, 8.899, 14.174], [8.646, 7.65, 23.103], [8.646, 0.648, 23.101], [7.24, 0.674, 19.366], [8.478, 9.459, 19.01], [4.764, 0.651, 21.625], [0.474, 0.811, 17.54], [5.875, 9.4, 21.337], [1.682, 2.597, 17.438], [8.597, 5.902, 21.143], [7.25, 4.111, 19.231], [2.013, 0.528, 18.842], [8.707, 1.812, 15.134], [0.908, 9.62, 14.153], [9.936, 9.442, 17.592], [4.588, 9.56, 17.59], [0.475, 7.631, 17.973], [7.772, 1.602, 9.569], [5.396, 8.031, 8.91], [3.489, 6.854, 12.358], [0.527, 7.849, 15.163], [8.599, 7.343, 15.558], [1.758, 2.483, 13.706], [5.303, 0.779, 12.876], [6.563, 4.084, 13.537]]}, "run_times": ["melt and quench of 2 cells with the learned potential PET-MAD, 64 runs (158 atoms): 2,250 to 5,019 s each on 4 vCPUs (AMD EPYC, Intel Xeon).", "r²SCAN relaxation, 125 runs (158 atoms): 89 to 966 s each on 16 vCPUs (AMD EPYC, Intel Xeon).", "HSE06 single point, 4 runs (158 atoms): 521 to 695 s each on 16 vCPUs (AMD EPYC, Intel Xeon)."]}